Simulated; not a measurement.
{"formula": "Hf3Si2", "space_group": "P4/mbm", "property": "thermal expansion", "method": {"name": "the quasi-harmonic approximation to first order (Grüneisen's relation), by finite displacements in r²SCAN", "program": "The DFT code for the forces and stresses, with our own scripts for the phonons and their sums", "known_error": "In our test of r²SCAN on 24 metals, mostly elements, the mean coefficient near 300 K was typically 10% from the measured one, and nine in ten were within 27%, while along an axis r²SCAN and PBEsol differed by up to 7 × 10⁻⁶/K in seven metals, and by 17 in a layered one."}, "notes": ["The phonons are frozen waves at 2 special wavevectors, in supercells of up to 20 atoms, with the crystal pulled and pushed by up to 0.8%.", "The modes and the stiffness are kept as at 0 K, so above 300 K a real crystal's coefficient usually rises further than these do.", "The full quasi-harmonic approximation, which lets the crystal soften as it swells and here, as a simplification, takes each frequency as a straight line in the strain, is no surer than the first order.", "The middle third of the modes may mix unlike ones, so its mean frequency may be that of none of them.", "In our test, a finer set of wavevectors typically moved the Grüneisen parameter of a group of modes by under 0.1, but by up to 0.4, and its mean frequency by up to 6%.", "The listed modes are at the volume of 0 K, and their Grüneisen parameters are for pressure from all sides. A single mode's is less sure than a group's, above all at a low frequency.", "In a metal the axes are much less sure than their mean.", "Left out are defects, melting and other changes of phase, and any anharmonicity beyond the modes' shift with strain.", "A mean coefficient is over the directions, and at one temperature unless a range is named. The bulk moduli are Reuss's bound. Those at 0 and 300 K are the static lattice's at those temperatures' volumes, so they have only the softening that comes from swelling. The modes are grouped by frequency, and their Grüneisen parameters are weighted by heat capacity. Those, the thermal pressures and any compliances are at the volume of 0 K with zero-point motion, and the mean coefficient is the thermal pressure over three times the modulus there.", "The values leave out spin–orbit coupling."], "structure": {"cell": {"a": 7.001, "c": 3.658}, "sites": [["Hf", "2a", 0, 0, 0], ["Hf", "4h", 0.1732, 0.6732, 0.5], ["Si", "4g", 0.3764, 0.8764, 0]], "relaxed_in": "r²SCAN", "starting_structure": "a calculated one from the Materials Project"}, "values": {"mean_linear_expansion_at_300_K_1e-6_per_K": 7.0, "expansion_by_axis_at_300_K_1e-6_per_K": {"a": 6.6, "b": 6.6, "c": 7.9}, "thermal_pressure_by_axis_at_300_K_MPa_per_K": {"a": 3.2, "b": 3.2, "c": 2.9}, "compliances_at_0_K_per_TPa": {"S11 + S12": 3.56, "S13": -1.65, "S33": 6.3}, "mean_linear_expansion_by_temperature_1e-6_per_K": {"100 K": 4.3, "200 K": 6.3, "300 K": 7.0, "400 K": 7.3, "500 K": 7.5, "700 K": 7.6, "1000 K": 7.6, "1300 K": 7.7}, "mean_linear_expansion_from_300_to_1000_K_1e-6_per_K": 7.5, "fully_quasi_harmonic_expansion_at_300_K_1e-6_per_K": 7.2, "mean_gruneisen_parameter_at_300_K": 1.45, "mean_frequency_by_third_of_the_modes_cm-1": {"lowest": 105, "middle": 173, "highest": 338}, "gruneisen_parameter_by_third_of_the_modes": {"lowest": 1.5, "middle": 1.5, "highest": 1.5}, "part_of_mean_expansion_by_third_of_the_modes_1e-6_per_K": {"lowest": 2.5, "middle": 2.5, "highest": 2.0}, "thermal_pressure_at_300_K_MPa_per_K": 3.1, "zero_point_swelling_percent_of_volume": 0.34, "volume_at_300_K_Å3_per_atom": 18.07, "density_at_300_K_g_per_cm3": 10.87, "static_bulk_modulus_GPa": 149, "bulk_modulus_at_0_K_GPa": 147, "bulk_modulus_at_300_K_GPa": 145, "heat_capacity_at_constant_pressure_at_300_K_J_per_K_mol_atoms": 23.3, "specific_heat_at_300_K_J_per_g_K": 0.197, "electrons_part_of_heat_capacity_J_per_K_mol_atoms": 0.4, "calculated_wavevectors": [{"at": "X", "percent_of_zone": 50.0, "modes_as_cm-1_and_gruneisen_parameter": [[69, 1.3], [69, 1.3], [75, 1.3], [75, 1.3], [105, 1.5], [105, 1.5], [114, 1.6], [114, 1.6], [123, 1.2], [123, 1.2], [135, 1.5], [135, 1.5], [143, 1.4], [143, 1.4], [144, 1.7], [144, 1.7], [149, 1.5], [149, 1.5], [307, 1.39], [307, 1.39], [312, 1.55], [312, 1.55], [318, 1.48], [318, 1.48], [319, 1.4], [319, 1.4], [327, 1.4], [327, 1.4], [405, 1.77], [405, 1.77]]}, {"at": "R", "percent_of_zone": 50.0, "modes_as_cm-1_and_gruneisen_parameter": [[82, 1.8], [82, 1.8], [105, 1.2], [105, 1.2], [123, 1.5], [123, 1.5], [124, 1.6], [124, 1.6], [128, 1.7], [128, 1.7], [131, 1.4], [131, 1.4], [136, 1.8], [136, 1.8], [140, 1.3], [140, 1.3], [147, 1.5], [147, 1.5], [302, 1.58], [302, 1.58], [312, 1.42], [312, 1.42], [326, 1.24], [326, 1.24], [327, 1.21], [327, 1.21], [336, 1.36], [336, 1.36], [395, 1.79], [395, 1.79]]}]}, "measured": ["Measured: density 10.92 g/cm³ (U3Si2 type)."], "ground_state": {"method": "r²SCAN", "program": "dft", "energy_above_hull_meV_per_atom": 0, "magnetic_order": "none"}, "notes_on_the_results": {"notes": ["The wavevectors were chosen by the learned potentials PET-OMAD and PET-MAD, which give 9.9 and 8.2 × 10⁻⁶/K for the mean coefficient at 300 K, on structures that the potentials relaxed and DFT didn't. In our tests such a set typically missed a denser one's mean coefficient by 1%, and one time in ten by 4%, and an axis by three times as much.", "No mode at these wavevectors has a negative Grüneisen parameter.", "In DFT the crystal has no imaginary mode at the wavevectors that were calculated for these numbers, near the volume that zero-point motion gives it. The electrons are smeared by 0.25 eV, which can hide an instability that comes from states near the Fermi level. The crystal is stable throughout the zone in the learned potentials PET-OMAD, PET-MAD and PET-OMat, on structures that the potentials relaxed and DFT didn't.", "A separate calculation of its harmonic spectrum, by frozen waves, found no imaginary mode at its own wavevectors."]}, "run_times": {"this_property": ["The learned potential PET-OMAD, relaxation, and quasi-harmonic phonons in supercells (10-atom unit cell): 1.8 min on 4 vCPUs (AMD EPYC).", "The learned potential PET-MAD, relaxation, and quasi-harmonic phonons in supercells (10-atom unit cell): 2.7 min on 4 vCPUs (AMD EPYC).", "The learned potential PET-OMat, relaxation, and quasi-harmonic phonons in supercells (10-atom unit cell): 1.8 min on 4 vCPUs (AMD EPYC).", "r²SCAN single point, 14 runs (10 atoms, 350 k-points): 19 to 28 s each on 4 vCPUs (AMD EPYC), summing to 5.8 min.", "r²SCAN single point, 36 runs (20 atoms): from 22 s (80 k-points) to 41 s (96 k-points) on 16 vCPUs (AMD EPYC), summing to 19 min.", "Together these used 5.9 vCPU-hours."]}}